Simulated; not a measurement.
{"step": "SiH(CH3)3* → SiH(CH3)2* + CH3*", "covered_by": "Me-amd*, 4 in the cell, or 2.5 a nm²", "abbreviations": {"Me-amd": "N,N'-dimethylacetamidinate, C4H9N2"}, "face": "Ir(111)", "about": "Part of a network of reactions for the thermal atomic layer deposition of Ir on itself. The slab was cut from the crystal at rev-vdW-DF2's lattice (a = 3.859 Å), and is 11.1 Å thick, with its lowest 67% of atoms held. In rev-vdW-DF2's tests of this slab with Cl, CO and an adatom, a finer k-mesh than the energies' moved an energy of adsorption by up to 0.02 eV (1.0%), a wider cell (where the site was the same) by 0.05 eV (2.3%), and more held layers by 0.06 eV (2.9%), where the percentages are of those energies' mean size.", "method": "Plane-wave PAW DFT in our DFT code. rev-vdW-DF2 made the structures and vibrations, from starts that learned potentials proposed, and r²SCAN+rVV10, optB88-vdW and RPBE are single points on those structures. optB88-vdW is close kin to rev-vdW-DF2, so their agreement shows little. RPBE has no dispersion, so it binds large fragments too weakly, to the slab and to each other. A star marks what is adsorbed. Energies are electronic, with no zero-point energy unless they say so. PET-MAD ran with D3 dispersion. The slab is Ir150, with its lowest 100 atoms held, in a cell of 1.61 nm² by 30 Å, with a dipole correction. Its k-mesh is 2×2 shifted for structures and 3×3 shifted for energies, which are extrapolated from a Gaussian smearing of 0.2 eV. Each energy had a search for lower electronic states. rev-vdW-DF2's also tested for a magnet, and the other methods have spin only where it found one. In a bond or a structure the slab's atoms are marked (s) and the layer's (l), and z is from the slab's highest atom under the layer alone. Atoms count as bonded within 1.22 times the sum of their covalent radii plus 0.1 Å, and hollows of different stacking aren't told apart. Wavenumbers are with the slab held still, so by the reduced mass the stretch of a bond to one of its atoms is too low, by up to about half where that atom is much the lighter. The layer is held still too, so the stretch of a heavy atom's bond to one of its light atoms can be several times too low. The layer's copies are spectators, and whatever the equation names is added to them. Every structure has that same count, which stay whole on the slab but are arranged anew, and its energy is taken against the layer alone, as its own search arranged it, which needn't be the lowest way. What is added can squeeze the spectators into the rest of a small cell, which can cost more than on a wide face at this coverage. Only a metal atom that is added, bare or in a complex, may bond to spectators, and not if one of its ligands is their like. Any other bond to one counts as another species, and so as another step. Whether such a layer would form, or last at a process's temperature, isn't tested here. Each reactant and product is at its lowest found, in a cell of its own with the whole layer. But SiH(CH3)3* was sought by landing the free molecule, so a lower form may lie behind a barrier. A path may pass through such a form, and the values still count from the given one.", "the_layer_alone_in_rev-vdW-DF2": {"copies_by_their_bonds": {"N to 1 Ir (×2)": 4}}, "search": "The learned potential PET-MAD began 18 scans and 40 guesses with the bonds half made, tried tops in 96 further arrangements of the spectators, and refined the lowest. DFT tried 3 of its lowest paths, and a lower one may exist. Moves between sites, of the spectators too, are taken to be faster than the step.", "known_errors": ["Against 15 barriers of small molecules on Ru, Rh, Ir and NiAl, derived from measurements (three are those of functionals that match molecular beams, one of them RPBE), the mean absolute error was 0.41 eV (46% of the mean size) in rev-vdW-DF2, 0.50 (55%) in r²SCAN+rVV10, 0.35 (39%) in optB88-vdW and 0.16 (18%) in RPBE. On average rev-vdW-DF2 put the 7 from the gas 0.56 eV (77%) too low, the 5 splittings on the surface 0.29 eV (31%) too low and the 3 recombinations 0.28 eV (22%) too high. In rev-vdW-DF2, 29 differences between them of over 0.2 eV (0.87 on average) were 58% off, and 86% had the right sign. So rev-vdW-DF2 missed our pass mark (0.2 eV and 25%, with differences under 50% off and 85% right in sign). RPBE met it. Trends between faces are barely tested. No measured case had a halogen, a precursor or a large ligand, or was on Mo or a silicide.", "That check is of clean faces. Among spectators only two values were checked, water's binding among O on Ru and CO's barrier to burning among O on Rh (with 0.44 of a layer, against the measured 0.5), and the mean absolute error was 0.18 eV (20% of the mean size) in rev-vdW-DF2, 0.33 (37%) in r²SCAN+rVV10, 0.18 (21%) in optB88-vdW and 0.27 (30%) in RPBE. These are too few for a pass.", "A lower arrangement may exist. A fragment that is no step's reactant has seldom had such a start.", "Of 161 random states and tops on covered faces, a search twice as long from another seed found one lower by over 0.1 eV for 29 (18%), by 1.12 eV at most, and only a higher one for 25. It found one for 1 of the 2 that had none.", "In 14 random cases with no spin in the narrower cells, VASP's r²SCAN+rVV10 gave the saddles' heights over their two ends within 0.008 eV of this program's on average (1.0% of their mean size), and 0.04 eV at worst."], "outcome": "The top is a saddle that was converged on DFT's forces, with a negative curvature along its mode. DFT relaxations from its two sides gave the structures before and after it. Those could stop at 0.05 eV/Å, so either may be a shelf and no true minimum.", "top_above_the_reactants_eV": {"covered": {"rev-vdW-DF2": 1.92, "r²SCAN+rVV10": 1.89, "optB88-vdW": 2.03, "RPBE": 2.88, "range": "0.99 eV, 45% of their mean size (0.14 eV without RPBE)"}}, "top_above_the_free_molecule_eV": {"covered": {"rev-vdW-DF2": 1.35, "r²SCAN+rVV10": 1.24, "optB88-vdW": 1.24, "RPBE": 3.41, "range": "2.17 eV, 120% of their mean size (0.11 eV without RPBE)", "signs": "agree"}, "clean": {"rev-vdW-DF2": 0.55, "r²SCAN+rVV10": 0.45, "optB88-vdW": 0.52, "RPBE": 1.71}}, "rise_of_the_top_from_the_clean_face_eV": {"rev-vdW-DF2": 0.8, "r²SCAN+rVV10": 0.79, "optB88-vdW": 0.73, "RPBE": 1.7, "range": "0.97 eV, 97% of their mean size (0.07 eV without RPBE)", "signs": "agree"}, "rates": {"about": "By transition-state theory, at kT/h over the highest in free energy of the top and the two sides, with no tunnelling, diffusion or count of equivalent paths. Where two fragments meet, a constant is per site, and is to be multiplied by both coverages. The adsorbate's atoms vibrate harmonically on a rigid slab, with imaginary modes and those under 50 cm⁻¹ raised to that, which understates the entropy of what is loosely bound. They leave out the layer's own vibrations and the entropy of its arrangements. The products apart have no energy here, so no rise to them is counted.", "°C": [200, 300, 400], "forward": {"rev-vdW-DF2_zero_point_change_to_the_top_eV": -0.06, "rev-vdW-DF2_prefactor_over_the_top_at_300_°C_per_s": "1.2e+11", "log10_rate_constant_per_s": {"rev-vdW-DF2": [-8.7, -5.3, -2.9], "r²SCAN+rVV10": [-8.4, -5.0, -2.6], "optB88-vdW": [-9.9, -6.2, -3.7], "RPBE": [-19.0, -13.7, -10.1], "range": [10.6, 8.7, 7.5], "range_without_RPBE": [1.5, 1.2, 1.1]}}, "from_the_gas": {"about": "Of an ideal gas that is trapped at every collision, and then either leaves or takes this step, on 15 sites a nm². It assumes a free way to where the path begins, which may be a ready hole in the layer, so the real chance may be orders of magnitude lower.", "collisions_per_site_and_s_at_10_Pa": [9400.0, 8500.0, 7900.0], "log10_chance_per_collision_if_the_way_in_is_free": {"rev-vdW-DF2": [-19.6, -17.0, -15.1], "r²SCAN+rVV10": [-18.4, -16.0, -14.3], "optB88-vdW": [-18.4, -16.1, -14.4], "RPBE": [-41.5, -35.1, -30.6], "range": [23.1, 19.1, 16.3], "range_without_RPBE": [1.2, 1.0, 0.8]}}}, "in_rev-vdW-DF2": {"apart": {"SiH(CH3)3*": "it lies clear of the slab", "CH3*": "C to 1 Ir"}, "along_the_path": {"before": {"eV_against_the_top_on_the_structures_mesh": -1.89, "parting_C1–Si5_Å": 1.87, "bonded": "it lies clear of the slab"}, "top": {"eV_against_the_top_on_the_structures_mesh": 0.0, "parting_C1–Si5_Å": 2.48, "bonded": "C to 1 Ir"}, "after": {"eV_against_the_top_on_the_structures_mesh": -1.82, "parting_C1–Si5_Å": 3.33, "bonded": "C to 1 Ir; Si to 1 Ir"}}, "at_the_top": {"bonds_to_the_slab_Å": {"C1–Ir(s)": [2.07]}, "own_bonds_Å": {"C1–H4": 1.19, "H4–Si5": 1.77, "Si5–H6": 1.5, "Si5–C7": 1.86, "Si5–C11": 1.86}, "bader_charge_e": 0.17, "bader_charges_e": {"C1": -0.22, "Si5": 2.53, "C7": -0.74, "C11": -0.74}, "work_function_eV": {"the_layer_alone": 3.1, "with_it": 2.93}, "wavenumbers_cm-1": "142i 78 101 114 127 184 190 205 227 263 269 332 455 621 644 682 688 754 790 823 848 882 965 1063 1209 1218 1233 1348 1356 1381 1395 1407 1972 2118 2875 2924 2986 2993 3009 3041 3060 3104", "to_the_nearest_spectators_Å": ["H2–N(l) 2.20", "H8–H(l) 2.28", "H3–C(l) 2.46"], "structure_Å": "C1 0.00 0.00 2.06; H2 0.99 0.27 2.44; H3 -0.53 -0.72 2.69; H4 -0.69 0.96 1.95; Si5 -0.59 2.03 3.36; H6 -1.32 1.16 4.33; C7 -1.44 3.68 3.23; H8 -0.77 4.40 2.73; H9 -1.65 4.02 4.27; H10 -2.37 3.66 2.66; C11 1.17 2.31 3.91; H12 1.80 2.59 3.05; H13 1.59 1.41 4.38; H14 1.18 3.13 4.64; Ir(s) 0.03 -0.27 0.01; N(l) 3.10 -0.22 2.06; H(l) 1.25 5.26 3.35; C(l) -2.87 -1.48 2.79"}}, "notes": ["Some of the clean face's values are from a cell of another width.", "In RPBE the reactant lies above the free molecule at this structure, so barriers and rates from that state mean little there."], "run_times": ["a search for a fragment's layers with the learned potential PET-MAD (270 atoms): 10,262 s on 16 vCPUs (AMD EPYC).", "anneals by molecular dynamics, and relaxations with a learned potential, and not DFT (210 atoms): 48 s on one shared H100.", "relaxations with a learned potential, and not DFT (210 atoms): 1 s on one shared H100.", "rev-vdW-DF2 relaxation of a slab in our DFT code, 4 runs (210 atoms): 426 to 557 s each on 16 vCPUs (AMD EPYC).", "rev-vdW-DF2 single point on a slab in our DFT code, with a search for lower electronic states, 2 runs (210 to 224 atoms): 951 to 1,086 s each on 32 vCPUs (Intel Xeon).", "a search for a fragment's poses with the learned potential PET-MAD (164 atoms): 947 s on 16 vCPUs (Intel Xeon).", "a search for a step's saddles with the learned potential PET-MAD, 2 runs (164 to 224 atoms): 6,646 to 9,267 s each on 16 vCPUs (Intel Xeon).", "a search for a fragment's poses among spectators with the learned potential PET-MAD (224 atoms): 1,279 s on 16 vCPUs (Intel Xeon).", "rev-vdW-DF2 search for a saddle and its ends in our DFT code, with the learned potential PET-MAD choosing the steps (224 atoms): 8,453 s on 16 vCPUs (Intel Xeon).", "r²SCAN+rVV10 single point on a slab in our DFT code, with a search for lower electronic states, 2 runs (210 to 224 atoms): 531 to 612 s each on 32 vCPUs (Intel Xeon).", "optB88-vdW single point on a slab in our DFT code, with a search for lower electronic states, 2 runs (210 to 224 atoms): 137 to 194 s each on 32 vCPUs (AMD EPYC, Intel Xeon).", "RPBE single point on a slab in our DFT code, with a search for lower electronic states, 2 runs (210 to 224 atoms): 172 to 217 s each on 32 vCPUs (Intel Xeon).", "rev-vdW-DF2 single point on a slab in our DFT code, with a search for lower electronic states (210 atoms): 254 s on 16 vCPUs (Intel Xeon).", "rev-vdW-DF2 force constants of an adsorbate by finite differences in our DFT code, 3 runs (224 atoms): 2,867 to 7,381 s each on 16 vCPUs (Intel Xeon)."]}